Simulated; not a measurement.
{"formula": "CaCoCl4", "space_group": "Cmcm", "property": "orbital make-up of the electronic states", "method": {"name": "r²SCAN+U+rVV10 (U = 2.3 eV on Co), with Löwdin's projections of the states", "program": "our DFT code", "known_error": "In our tests on eleven compounds of Cr to Ni, VASP's U, which acts on other orbitals than our DFT code's, gave the d states 1 to 9 points more of the valence edge, in one made the lowest empty state another band's, and moved the d states' centre up by up to 0.4 eV and the anion's p down by up to 0.6 in the five where those were compared, while another choice of orbitals often changes a share by 10 to 60% of itself."}, "notes": ["Our DFT code projects the states on free atoms' orbitals, made orthogonal by Löwdin's method, and our own script averages over energy, so counts and shares are approximate.", "A shell's centre is the mean energy of the middle 80% of its filled states, over all its element's atoms, and its marks are the means around their 10% and 90% points. Its count includes its share of the bonds, so a formally empty shell has one too.", "Energies are from the valence-band top, and states are counted down to −12 eV, or −17 for Cl 3p. A shell may have gaps between its marks, so its centre is a mean and needn't be a level. Weight in a distant band can pull a mark far out, and the centre too.", "The U lowers the filled states of the shell that it acts on and raises the empty ones, so these figures depend on its size.", "The shares of the highest filled and the lowest empty state are means over any states that are degenerate with them. Those within 0.3 eV can differ, since a flatter band nearby can outweigh that state.", "The rest of the states lies in shells that aren't named, such as most elements' outer s, or in no orbital, as between the atoms. Most metals' empty p shells aren't projected on, so their neighbours' counts and shares take in part of that weight.", "The empty d shell of Ca is projected on for the shares, and not for the counts.", "The d shell of Ca is wide enough to take in part of the neighbours' states, so its weight in the filled states can be too high.", "The remaining notes are on the crystal's structure and ground state.", "In our tests on five chlorides and bromides, the gap in r²SCAN with a U was up to 1.5 eV too narrow.", "r²SCAN+U+rVV10 can choose the wrong magnetic order, or give one to a crystal that really has none."], "caution": "The crystal's structure or ground state is in some doubt; see the notes after the results.", "values": {"filled_shells": {"Co 3d": {"electrons_per_atom": 7.2, "centre_eV": -3.01, "lower_mark_eV": -4.8, "upper_mark_eV": -0.6}, "Cl 3p": {"electrons_per_atom": 5.7, "centre_eV": -1.95, "lower_mark_eV": -3.6, "upper_mark_eV": -0.6}}, "shares_within_0.3_eV_of_the_valence_band_top_percent": {"Cl 3p": 67, "Co 3d": 32, "Ca 3d": 1, "the rest": 1}, "shares_within_0.3_eV_of_the_conduction_band_bottom_percent": {"Co 3d": 86, "Cl 3p": 8, "Ca 3d": 2, "the rest": 5}, "shares_of_the_highest_filled_state_percent": {"Cl 3p": 71, "Co 3d": 28}, "shares_of_the_lowest_empty_state_percent": {"Co 3d": 85, "Cl 3p": 8, "Ca 3d": 2, "the rest": 5}}, "structure": {"cell": {"a": 7.455, "b": 9.752, "c": 8.511}, "sites": [["Ca", "4a", 0, 0, 0], ["Co", "4c", 0, 0.3781, 0.25], ["Cl", "8f", 0, 0.2755, 0.0125], ["Cl", "8g", 0.2373, 1.0053, 0.25]], "relaxed_in": "r²SCAN+U+rVV10 (U = 2.3 eV on Co)", "starting_structure": "a calculated one from the Alexandria database"}, "ground_state": {"method": "r²SCAN+U+rVV10", "program": "our DFT code", "energy_above_hull_meV_per_atom": 70, "magnetic_order": "antiferromagnetic"}, "notes_on_the_results": {"notes": ["The remaining notes are on the crystal's structure and ground state.", "The electrons with a U may settle in several states, and this is the lowest that a search found in this cell."]}, "run_times": {"this_property": ["Our DFT code, r²SCAN+U+rVV10 single point with density of states, 2 runs (24 atoms, 45 k-points, 360-point k-mesh for the density of states, spin-polarised): 3.1 to 4.7 min each on 16 vCPUs (Intel Xeon).", "Of these, the runs added for the analysis of the shells (methods run: r²SCAN+U+rVV10) used 50 vCPU-minutes.", "Of these, the runs added for the analysis of the band edges (methods run: r²SCAN+U+rVV10) used 74 vCPU-minutes.", "A calculation may also rest on runs that weren't added for it."]}}